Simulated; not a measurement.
{"formula": "Cu3ReCl2F6", "space_group": "C2/m", "property": "plasma frequency and Fermi velocity", "method": {"name": "r²SCAN+rVV10", "program": "The DFT code and BoltzTraP2 26.3.1", "known_error": "In our tests on 28 metals, its plasma frequencies missed the measured ones by 13% in the median and were mostly too high, most of all in the magnets Fe and FeSn, at 1.7 and 2.6 times the measured."}, "notes": ["BoltzTraP2 interpolated the bands from 858 irreducible k-points. The sums over the Fermi surface are at 300 K, without spin–orbit coupling. The plasma frequency is Drude's, unscreened. All electrons are taken to have one mean free path λ, which isn't calculated. Correlations that make electrons heavier are left out.", "These are the figures of the magnetic order that is given, and can change much with that order.", "The remaining notes are on the crystal's structure and ground state.", "r²SCAN binds monovalent Cu in halides too weakly against divalent Cu and the metal, by 0.3 to 0.5 eV for each Cu atom in our tests against measurement. So it makes the real CuCl, CuBr and CuI unstable, and halides with less Cu too stable.", "Without a U, r²SCAN+rVV10 can turn an insulating oxide or halide with moments into a metal.", "The magnetic orders were compared without spin–orbit coupling, which is strong on Re, and can change which is lowest.", "r²SCAN+rVV10 can give a metal moments that are too large, or that the real one lacks, and can choose the wrong order."], "values": {"plasma_frequency_eV": 0.68, "rms_fermi_velocity_1e5_m_per_s": 0.9, "resistivity_times_mean_free_path_1e-16_ohm_m2": 109, "lowest_plasma_frequency_eV": 0.44, "highest_plasma_frequency_eV": 0.91, "resistivity_times_mean_free_path_along_best_axis_1e-16_ohm_m2": 74.4, "resistivity_times_mean_free_path_along_worst_axis_1e-16_ohm_m2": 204, "spin_polarisation_of_current_percent": 100}, "structure": {"cell": {"a": 13.493, "b": 5.791, "c": 4.534, "beta": 91.05}, "sites": [["Cu", "2a", 0, 0, 0], ["Cu", "4f", 0.25, 0.25, 0.5], ["Re", "2d", 0, 0.5, 0.5], ["Cl", "4i", 0.1944, 0, 0.1881], ["F", "4i", 0.3801, 0, 0.7227], ["F", "8j", 0.056, 0.2497, 0.7414]], "relaxed_in": "r²SCAN+rVV10", "starting_structure": "a calculated one from the Alexandria database"}, "ground_state": {"method": "r²SCAN+rVV10", "program": "dft", "energy_above_hull_meV_per_atom": 35, "magnetic_order": "ferrimagnetic"}, "notes_on_the_results": {"notes": ["The plasma frequency is 0.91 eV along b, 0.61 at 33° from c and 0.44 at 15° from [101], with a root mean square of 0.68.", "The resistivity times λ is 74.4 × 10⁻¹⁶ Ω m² along b, 108 at 29° from c and 204 at 12° from [101], with a harmonic mean of 109.", "The mean plasma frequency is 0.68 eV for the majority spin and 0.00 eV for the minority spin, which add in squares. In these sums the two spins have 0.33 and 0.00 states per eV and atom. With one relaxation time, the current's spin polarisation is 100%, in favour of the majority spin.", "The remaining notes are on the crystal's structure and ground state.", "The ground state's Fermi level lies about 0.3 eV below a gap of about 1.4 eV, with 1 hole between them for every 12 atoms."]}, "run_times": {"this_property": ["r²SCAN+rVV10 single point with band energies, 6 runs (12 atoms, 540 k-points, spin-polarised): from 35 s (bands at 116 k-points) to 81 s (bands at 320 k-points) on 16 vCPUs (Intel Xeon), summing to 5.0 min.", "BoltzTraP2, band interpolation and Boltzmann transport, 3 runs (12 atoms, 6 bands): from 3 s (116 irreducible k-points) to 5 s (858 irreducible k-points) on 4 vCPUs (AMD EPYC), summing to 12 s.", "Together these used 80 vCPU-minutes."]}}